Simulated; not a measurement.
{"material": "amorphous SiO₂/largely crystalline HfO₂ with an oxide layer of 50% B and 50% In", "family": "dipole layers between amorphous silica and largely crystalline hafnia", "design": {"dopant": "B", "codopant": "In", "share": 50}, "added_cations_1e14_per_cm2": {"B": 3.63, "In": 3.63}, "method": "Learned potentials made this structure. NEP89 quenched the two films, and PET-MAD relaxed them, and then, with every mass set to 25 u, melted the middle of the stack at 5000 K, held it at 3200 K for 4.5 ps, cooled it to 1400 K in 9 ps and then to 100 K, and relaxed it. r²SCAN at 500 eV (PAW, Γ point, dipole correction) then relaxed it for up to 12 steps, towards 0.12 eV/Å. Atoms tagged 0 stayed where the potentials put them, and those tagged 2 moved as one body. The undoped stacks' and crystalline oxides' values were calculated beforehand in the DFT code, with the same PAW files. A threshold shift is the vacuum step of a blank, which is the same stack with a layer of HfO₂, less this stack's.", "check_against_measurements": "This method missed its check: for six elements, differences between mean shifts were 0.32 V off, where 0.25 was allowed and predicting no change gives 0.44. That supports a large change's direction, and not its size. The other quantities are unchecked. No measured shift was compared for B. No measured shift was compared for In.", "limits": "There is no silicon channel, gate metal or fixed charge, and the layer was put at the interface by hand. The potentials have no explicit long-range electrostatics. PET-MAD's energies favour large dipoles more than r²SCAN's do, so it probably exaggerates differences between layers. The slab's free faces can set its gap. The melt's height is fixed by an assumed volume for each oxide, which the added thickness mostly repeats.", "note": "This is one small glass. Its step scatters from glass to glass by 0.6 to 1.2 V, depending on the layer, so only the mean of many is a prediction. A state's shares are as the DFT code divides it among the atoms, and another division would give other shares.", "zero_of_the_shifts": "The blank only adds HfO₂ to HfO₂, which should shift nothing, yet its vacuum step lies 0.26 ± 0.05 V from that of the stack with no layer, for an unknown cause. So the zero of these shifts is unsure by about that much, and those from the blank were mostly more negative than the measured ones. This layer's mean shift is negative from the blank and positive from the stack with no layer, so the calculation doesn't show which way it moves a threshold.", "threshold_shift_of_all_cells_V": {"mean": -0.071, "standard_error": 0.074, "cells": 126, "mean_from_the_stack_with_no_layer": 0.189}, "r2SCAN": {"vacuum_step_hafnia_less_silica_eV": -1.406, "slab_gap_eV": 3.821, "highest_filled_state_shares": {"O": 0.95, "Si": 0.0, "Hf": 0.05, "In": 0.0, "B": 0.0}, "lowest_empty_state_shares": {"O": 0.57, "Si": 0.03, "Hf": 0.06, "In": 0.31, "B": 0.02}, "threshold_shift_V": -0.424, "largest_force_left_eV_per_angstrom": 0.125, "dopants": {"B": {"effective_coordination_number": 2.96, "oxygen_bond_angstrom": 1.376, "share_of_its_oxygens_on_Si": 0.17, "share_of_its_oxygens_on_Hf": 0.75}, "In": {"effective_coordination_number": 4.44, "oxygen_bond_angstrom": 2.098, "share_of_its_oxygens_on_Si": 0.4, "share_of_its_oxygens_on_Hf": 0.6}}, "Si_O_Si_bridges": 44, "oxygens_on_one_Si": 8, "O_O_bonds": 0}, "structure_from_the_learned_potentials": {"cell_angstrom": [10.5, 10.5, 29.0], "elements": "O O Si O O Si O O O O Si Si O Si O O Si Si Si O Si O O O Si Si O O O O Si Si O O O O Si O O O O O Si O Si Si O Si O O O O Si O O O O O O O O Si O Si Si Si O O Si O O O O O Hf O O O O O O Hf Hf Hf Hf O Hf Hf O O O O O O O Hf O Hf O O O O O O Hf O Hf Hf O O Hf O Hf O O O O O Hf Hf Hf O O Hf O O O Hf O O O Hf Hf O O Hf O O O O Hf Hf O O In O O B O B B O O O O O O O O O In In B In", "tags": "10011100110111100111001010010100011010000001010000110001011001111111010121122121211112211111222221211221122211222122111111112222111221221211222211111111111111111111", "positions_angstrom": [[6.81, 5.44, 11.419], [4.109, 6.675, 7.497], [1.584, 4.051, 8.021], [1.882, 8.507, 17.423], [9.658, 7.56, 17.999], [1.517, 4.516, 11.248], [2.352, 7.379, 5.744], [8.678, 5.124, 7.638], [3.59, 2.021, 10.012], [8.762, 3.508, 9.726], [1.629, 8.667, 6.465], [7.157, 4.641, 12.792], [1.364, 0.621, 12.421], [1.601, 8.981, 9.653], [6.323, 0.096, 12.425], [1.655, 8.47, 8.091], [7.398, 9.168, 8.554], [4.134, 8.612, 14.114], [6.623, 0.185, 10.827], [2.321, 3.238, 11.972], [3.836, 0.393, 6.322], [2.869, 3.189, 7.553], [3.488, 7.844, 12.867], [0.127, 3.354, 7.856], [3.155, 7.035, 11.516], [7.943, 5.652, 6.274], [7.91, 9.407, 5.454], [9.708, 1.483, 11.156], [6.96, 10.434, 7.634], [2.1, 7.737, 10.535], [5.672, 6.67, 7.917], [6.789, 10.482, 6.013], [5.194, 10.15, 5.772], [2.684, 10.119, 9.875], [4.025, 10.22, 13.83], [5.534, 3.272, 6.679], [0.028, 0.128, 11.649], [0.074, 8.82, 5.977], [6.182, 8.06, 8.613], [6.534, 6.389, 6.586], [7.602, 4.289, 5.401], [2.514, 9.981, 6.07], [3.943, 3.288, 6.323], [5.207, 10.427, 10.128], [9.007, 8.393, 6.18], [5.164, 0.777, 13.34], [3.984, 0.674, 7.928], [2.973, 6.073, 6.492], [8.116, 2.613, 7.304], [3.692, 1.853, 5.569], [0.027, 4.537, 11.76], [1.722, 4.373, 9.644], [9.042, 3.619, 8.152], [3.614, 4.779, 5.669], [7.008, 1.477, 5.368], [4.543, 6.687, 10.746], [8.846, 6.849, 5.627], [2.385, 5.695, 11.936], [8.092, 3.3, 12.331], [8.65, 8.45, 7.778], [5.913, 5.393, 8.885], [3.884, 0.548, 9.488], [7.131, 1.686, 10.535], [8.479, 2.491, 10.94], [3.783, 2.837, 11.351], [5.498, 5.402, 10.478], [0.278, 9.66, 10.317], [4.683, 4.084, 10.931], [7.038, 2.917, 6.138], [7.643, 9.646, 10.09], [1.665, 5.462, 7.243], [4.297, 1.901, 12.551], [0.536, 5.898, 23.625], [9.012, 1.677, 15.372], [2.88, 0.599, 19.5], [8.176, 7.639, 21.616], [5.456, 0.644, 21.812], [9.1, 5.785, 19.77], [8.22, 2.387, 23.571], [4.136, 9.366, 19.919], [0.53, 2.398, 23.63], [5.172, 5.872, 18.104], [2.708, 7.651, 19.51], [0.121, 5.435, 17.951], [5.12, 3.784, 15.362], [0.529, 9.401, 23.632], [6.928, 4.138, 23.198], [8.203, 7.742, 19.509], [6.702, 0.671, 17.964], [1.433, 6.21, 19.129], [6.304, 2.916, 16.673], [4.021, 2.246, 19.976], [8.176, 4.136, 21.613], [8.22, 9.384, 23.577], [5.455, 4.144, 21.808], [1.678, 7.649, 23.203], [0.206, 0.646, 21.814], [5.526, 9.42, 18.322], [2.926, 7.655, 21.616], [0.517, 3.266, 14.817], [9.39, 0.683, 17.8], [8.176, 0.636, 21.618], [5.455, 7.647, 21.81], [9.378, 2.318, 20.025], [5.378, 2.391, 18.473], [0.203, 7.648, 21.816], [4.34, 2.394, 22.097], [6.926, 7.639, 23.201], [5.73, 8.307, 14.235], [5.821, 4.213, 13.569], [1.676, 0.648, 23.206], [8.225, 5.883, 23.571], [9.591, 2.393, 22.1], [4.246, 0.592, 18.008], [5.779, 2.392, 23.625], [2.972, 9.4, 23.576], [0.961, 0.74, 15.52], [1.584, 9.425, 19.75], [8.169, 3.894, 19.526], [0.336, 9.744, 18.175], [0.045, 2.151, 16.697], [1.351, 1.044, 18.214], [3.127, 3.117, 15.509], [8.155, 0.68, 19.486], [2.927, 4.147, 21.612], [2.977, 5.899, 23.566], [2.974, 2.402, 23.574], [9.593, 5.893, 22.099], [9.398, 3.808, 17.82], [8.168, 5.399, 13.791], [4.166, 6.217, 19.847], [9.589, 9.396, 22.103], [6.925, 0.639, 23.203], [6.346, 4.456, 18.812], [5.783, 5.892, 23.622], [4.344, 5.895, 22.094], [6.58, 7.293, 18.448], [0.205, 4.143, 21.814], [5.153, 5.571, 16.132], [9.467, 9.438, 19.828], [1.681, 4.146, 23.201], [4.339, 9.396, 22.101], [5.778, 9.392, 23.629], [2.926, 0.653, 21.619], [7.171, 1.089, 15.966], [5.928, 9.123, 16.422], [3.245, 8.307, 15.443], [2.783, 3.597, 16.811], [7.582, 9.738, 14.927], [6.467, 8.988, 15.188], [3.034, 8.222, 16.769], [10.063, 8.874, 16.165], [10.438, 6.4, 16.168], [6.876, 2.277, 19.818], [3.999, 7.776, 17.712], [5.684, 1.592, 14.61], [6.987, 9.423, 19.719], [3.886, 3.813, 17.61], [9.599, 9.814, 12.682], [1.476, 3.83, 17.21], [9.695, 10.239, 14.621], [9.825, 4.308, 13.645], [10.016, 7.608, 16.619], [1.854, 1.884, 13.942]]}, "structure_after_r2SCAN": {"cell_angstrom": [10.5, 10.5, 29.0], "elements": "O O Si O O Si O O O O Si Si O Si O O Si Si Si O Si O O O Si Si O O O O Si Si O O O O Si O O O O O Si O Si Si O Si O O O O Si O O O O O O O O Si O Si Si Si O O Si O O O O O Hf O O O O O O Hf Hf Hf Hf O Hf Hf O O O O O O O Hf O Hf O O O O O O Hf O Hf Hf O O Hf O Hf O O O O O Hf Hf Hf O O Hf O O O Hf O O O Hf Hf O O Hf O O O O Hf Hf O O In O O B O B B O O O O O O O O O In In B In", "tags": "10011100110111100111001010010100011010000001010000110001011001111111010121122121211112211111222221211221122211222122111111112222111221221211222211111111111111111111", "positions_angstrom": [[6.779, 5.372, 11.419], [4.109, 6.675, 7.497], [1.584, 4.051, 8.021], [2.098, 7.94, 17.21], [9.892, 7.058, 17.675], [1.555, 4.457, 11.284], [2.352, 7.379, 5.744], [8.678, 5.124, 7.638], [3.357, 1.768, 10.078], [8.844, 3.549, 9.739], [1.629, 8.667, 6.465], [7.312, 4.629, 12.772], [1.654, 0.516, 12.372], [1.792, 8.917, 9.637], [6.377, -0.113, 12.338], [1.655, 8.47, 8.091], [7.398, 9.168, 8.554], [4.31, 8.404, 13.961], [6.845, 0.184, 10.821], [2.389, 3.177, 11.981], [3.836, 0.393, 6.322], [2.869, 3.189, 7.553], [3.533, 7.824, 12.702], [0.127, 3.354, 7.856], [3.122, 6.942, 11.435], [7.943, 5.652, 6.274], [7.91, 9.407, 5.454], [10.108, 1.682, 11.172], [6.96, 10.434, 7.634], [1.943, 7.583, 10.537], [5.672, 6.67, 7.917], [6.789, 10.482, 6.013], [5.194, 10.15, 5.772], [3.224, 9.616, 9.89], [4.196, 10.024, 13.837], [5.534, 3.272, 6.679], [0.303, 0.229, 11.544], [0.074, 8.82, 5.977], [6.182, 8.06, 8.613], [6.534, 6.389, 6.586], [7.602, 4.289, 5.401], [2.514, 9.981, 6.07], [3.943, 3.288, 6.323], [5.492, 10.762, 9.985], [9.007, 8.393, 6.18], [5.24, 0.597, 13.232], [3.984, 0.674, 7.928], [2.973, 6.073, 6.492], [8.116, 2.613, 7.304], [3.692, 1.853, 5.569], [0.112, 4.537, 11.916], [1.718, 4.342, 9.667], [9.042, 3.619, 8.152], [3.614, 4.779, 5.669], [7.008, 1.477, 5.368], [4.474, 6.538, 10.647], [8.846, 6.849, 5.627], [2.455, 5.604, 11.989], [8.307, 3.363, 12.364], [8.65, 8.45, 7.778], [5.913, 5.393, 8.885], [4.006, 0.436, 9.477], [7.525, 1.611, 10.711], [8.775, 2.573, 11.02], [3.789, 2.681, 11.299], [5.488, 5.284, 10.456], [0.625, 9.917, 10.144], [4.72, 3.882, 10.789], [7.038, 2.917, 6.138], [7.759, 9.578, 10.071], [1.665, 5.462, 7.243], [4.395, 1.769, 12.492], [0.854, 5.384, 23.42], [9.207, 1.261, 15.27], [3.192, 0.102, 19.297], [8.494, 7.125, 21.411], [5.773, 0.13, 21.606], [9.426, 5.309, 19.554], [8.538, 1.873, 23.365], [4.45, 8.866, 19.721], [0.848, 1.884, 23.425], [5.489, 5.417, 17.975], [2.986, 7.153, 19.33], [0.353, 5.006, 17.736], [5.326, 3.406, 15.239], [0.846, 8.887, 23.426], [7.246, 3.625, 22.992], [8.525, 7.258, 19.301], [6.978, 0.199, 17.757], [1.666, 5.754, 18.922], [6.58, 2.532, 16.524], [4.33, 1.735, 19.779], [8.494, 3.622, 21.407], [8.538, 8.87, 23.371], [5.773, 3.63, 21.602], [1.996, 7.135, 22.997], [0.523, 0.132, 21.609], [5.836, 8.933, 18.102], [3.244, 7.141, 21.41], [0.498, 3.086, 14.779], [9.675, 0.178, 17.617], [8.494, 0.122, 21.413], [5.773, 7.133, 21.604], [9.68, 1.829, 19.809], [5.667, 1.909, 18.277], [0.521, 7.134, 21.61], [4.658, 1.88, 21.892], [7.244, 7.125, 22.996], [5.89, 8.026, 13.971], [6.023, 4.037, 13.533], [1.994, 0.135, 23.0], [8.543, 5.369, 23.366], [9.909, 1.879, 21.894], [4.534, 0.085, 17.788], [6.097, 1.878, 23.42], [3.289, 8.886, 23.37], [1.167, 0.474, 15.33], [1.893, 8.928, 19.534], [8.45, 3.407, 19.345], [0.646, 9.272, 17.97], [0.213, 1.755, 16.563], [1.645, 0.543, 18.037], [3.279, 2.836, 15.299], [8.449, 0.19, 19.278], [3.244, 3.633, 21.406], [3.294, 5.385, 23.361], [3.292, 1.888, 23.368], [9.911, 5.379, 21.894], [9.625, 3.391, 17.621], [8.252, 5.507, 13.75], [4.426, 5.711, 19.664], [9.907, 8.882, 21.897], [7.243, 0.125, 22.997], [6.623, 3.98, 18.683], [6.1, 5.378, 23.416], [4.661, 5.382, 21.888], [6.883, 6.814, 18.286], [0.523, 3.63, 21.608], [5.355, 5.175, 16.042], [9.79, 8.917, 19.612], [1.999, 3.632, 22.995], [4.657, 8.882, 21.895], [6.096, 8.878, 23.423], [3.244, 0.139, 21.413], [7.356, 0.676, 15.75], [6.278, 8.588, 16.219], [3.516, 7.936, 15.292], [3.001, 3.178, 16.652], [7.805, 9.37, 14.656], [6.711, 8.591, 14.934], [3.293, 7.752, 16.597], [10.342, 8.417, 15.852], [10.589, 5.914, 15.808], [7.18, 1.78, 19.612], [4.258, 7.327, 17.544], [5.875, 1.364, 14.476], [7.309, 8.934, 19.49], [4.137, 3.272, 17.419], [9.784, 9.859, 12.442], [1.718, 3.419, 17.101], [9.938, 9.919, 14.424], [10.05, 4.619, 13.894], [10.233, 7.158, 16.293], [1.924, 1.855, 13.857]]}, "run_times": ["melt and quench of 2 cells with the learned potential PET-MAD, 64 runs (164 atoms): 2,041 to 6,182 s each on 4 vCPUs (AMD EPYC, Intel Xeon).", "r²SCAN relaxation, 128 runs (164 atoms): 115 to 1,090 s each on 16 vCPUs (AMD EPYC, Intel Xeon).", "HSE06 single point, 4 runs (164 atoms): 442 to 849 s each on 16 vCPUs (AMD EPYC, Intel Xeon)."]}